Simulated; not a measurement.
{"material": "amorphous Sb₉Ge₆S₇₉Se₆", "family": "infrared chalcogenide glasses", "design": {"base": "S", "second": "Sb", "second_percent": 9, "third": "Se", "third_percent": 6, "fourth": "Ge", "fourth_percent": 6}, "nominal_atomic_percent": {"Ge": 6.0, "S": 79.0, "Sb": 9.0, "Se": 6.0}, "method": "One cell of this glass, which learned potentials quenched from the melt and DFT then relaxed. One cell's values scatter about the glass's. The melts were cooled under a load, which was chosen to bring six trial glasses near their measured densities. So fast a quench leaves more disorder than a real glass has, and the composition may really crystallise or unmix. VASP then calculated the cells in r²SCAN+rVV10 at one k-point, without spin. A cell counts as relaxed if no force is over 0.15 eV/Å. A learned potential proposes how the ions follow a strain or a field, and directions in which it slides are pinned. That can leave one cell's modulus a fifth too high. The moduli are Voigt's averages, an upper bound. Neighbours are counted within 0.4 Å of the sum of their covalent radii but not across four-membered rings, and their means are over the atoms. The mean bond length averages each kind of bond's median. The formation energy is from the elements' crystals and molecules, whose runs had their own cutoff and k-meshes, with no correction. The electrons' responses are plain r²SCAN's. The spectrum is of independent electrons on a finer mesh, with the empty bands raised by HSE06's shift. Tauc's line is fitted where α is 100,000 to 400,000 per cm. The index is at 1550 nm, from that spectrum alone. The index leaves out the defects' absorption, below the Tauc gap or under 0.25 eV in r²SCAN. A nearly gapless cell's index can be a fifth from the others'.", "check_against_measurements": {"summary": "Against measurements on chalcogenide films and glasses, this method's mean error, and its root-mean-square error in a change, were: density 3% low and 4% (32 cases, and 1 with no value); Young's modulus 14% low and 20% (32 cases); index 7% high and 11% (18 cases); dielectric constant κ 4% high and 24% (8 cases, and 2 with no value); Tauc gap 22% low and 29% (27 cases). Over amorphous materials of all sorts, they were 1% high and 2% for 50 bond lengths, and 1% high and 13% for 53 coordination numbers. Between like materials the Tauc gap did no better than predicting no change. There were too few cases to judge dielectric constant κ. No formation energy or thermal conductivity was compared.", "properties": {"density": {"bar": "met", "least_change_taken_as_resolved": "10%"}, "Young's modulus": {"bar": "missed, with an error in a change of 20%, against a bar of 13% and 44% for predicting no change", "least_change_taken_as_resolved": "22%"}, "refractive index": {"bar": "missed, with an error in a change of 11%, against a bar of 3.5% and 22% for predicting no change", "least_change_taken_as_resolved": "13%"}, "mean bond length": {"bar": "missed, with an error in a change of 2.7% among films, against a bar of 2% and 22% for predicting no change", "least_change_taken_as_resolved": "4%"}, "mean coordination number": {"bar": "missed, with an error in a change of 13% (15% among films), against a bar of 10% and 69% for predicting no change", "least_change_taken_as_resolved": "17%"}}, "failed": {"Tauc gap, between like materials": "an error in a change of 29%, against a bar of 9% and 24% for predicting no change"}}, "atoms_in_the_cell": {"Ge": 6, "S": 81, "Sb": 10, "Se": 6}, "density_g_per_cm3": 2.713, "youngs_modulus_gpa": 11.945, "mean_coordination": 2.194, "mean_bond_length_angstrom": 2.228, "formation_energy_ev_per_atom": -0.016, "bulk_modulus_gpa": 10.081, "shear_modulus_gpa": 4.585, "failures": [], "structure_from_the_learned_potential": {"cubic_cell_side_angstrom": 14.135, "positions_angstrom": {"Ge": [[12.642, 5.119, 13.092], [6.371, 4.582, 0.249], [12.409, 8.432, 14.082], [2.229, 7.374, 4.759], [3.708, 12.287, 9.2], [10.382, 2.965, 11.511]], "S": [[10.95, 11.612, 13.089], [7.737, 0.969, 4.842], [11.364, 4.916, 3.308], [7.592, 6.325, 2.804], [8.93, 0.207, 3.135], [2.01, 11.31, 8.057], [9.52, 4.04, 9.776], [10.677, 4.111, 13.423], [4.518, 5.11, 4.124], [6.153, 8.765, 0.375], [7.456, 12.483, 12.836], [2.617, 11.72, 6.124], [10.482, 14.019, 6.524], [0.08, 3.483, 13.271], [7.403, 9.083, 10.363], [7.789, 4.833, 4.132], [4.899, 13.322, 7.563], [5.886, 0.577, 4.57], [7.654, 6.688, 7.206], [3.436, 5.086, 11.074], [8.422, 7.311, 10.221], [11.433, 11.717, 4.305], [10.624, 0.757, 8.388], [4.765, 10.292, 14.11], [8.594, 13.459, 6.112], [4.257, 2.759, 6.349], [10.455, 7.994, 13.202], [1.199, 8.143, 9.577], [7.567, 8.12, 5.739], [0.726, 5.634, 4.566], [8.231, 5.626, 0.985], [9.168, 10.737, 1.765], [1.413, 0.718, 3.714], [0.422, 2.486, 3.967], [1.225, 9.006, 5.689], [2.018, 9.438, 2.012], [0.183, 12.044, 10.48], [14.074, 1.559, 7.496], [9.82, 3.248, 6.089], [13.51, 6.116, 6.013], [3.366, 13.91, 10.724], [7.458, 1.352, 8.827], [13.413, 11.229, 4.523], [2.862, 3.658, 7.59], [1.772, 12.155, 13.47], [1.721, 4.585, 13.886], [4.623, 5.951, 0.421], [6.318, 11.64, 3.331], [13.961, 13.662, 7.487], [10.659, 10.345, 5.613], [6.845, 4.252, 12.259], [3.553, 3.32, 4.513], [1.862, 0.489, 1.72], [11.465, 2.959, 2.88], [7.526, 10.095, 2.782], [7.048, 9.843, 6.704], [9.278, 7.259, 8.371], [11.017, 8.595, 4.611], [5.105, 9.587, 7.249], [12.82, 0.139, 14.104], [0.144, 5.509, 7.83], [4.097, 6.398, 5.641], [5.818, 2.454, 9.378], [13.014, 12.958, 9.198], [12.257, 2.172, 10.697], [2.057, 5.969, 12.495], [12.524, 9.976, 1.491], [1.783, 6.659, 8.259], [3.326, 3.117, 11.411], [13.615, 8.896, 8.853], [7.082, 13.606, 9.535], [13.631, 9.169, 12.374], [8.641, 1.618, 1.752], [3.107, 7.872, 2.702], [12.578, 2.035, 4.347], [5.621, 2.873, 1.529], [6.76, 1.296, 0.917], [5.395, 7.343, 13.26], [2.652, 11.197, 2.842], [13.164, 6.445, 0.687], [3.249, 13.653, 6.37]], "Sb": [[4.628, 12.136, 1.557], [1.16, 13.862, 11.82], [8.782, 10.385, 13.436], [11.943, 8.338, 10.828], [13.384, 8.892, 3.652], [5.099, 8.603, 9.548], [11.443, 3.166, 8.479], [0.289, 12.766, 1.214], [9.024, 13.241, 11.148], [5.684, 2.136, 11.804]], "Se": [[1.792, 2.127, 8.713], [9.887, 5.127, 5.136], [10.972, 13.25, 0.487], [8.837, 1.369, 12.364], [12.809, 5.873, 10.853], [4.635, 10.82, 10.77]]}}, "structure_relaxed_by_dft": {"cubic_cell_side_angstrom": 14.246, "positions_angstrom": {"Ge": [[12.689, 5.304, 13.142], [6.058, 4.789, 0.294], [12.6, 8.579, 14.236], [2.315, 7.469, 5.041], [3.953, 12.205, 9.306], [10.395, 3.251, 11.436]], "S": [[10.953, 11.495, 13.227], [7.64, 0.894, 4.719], [11.628, 4.4, 3.081], [7.676, 6.392, 2.742], [8.748, 0.116, 3.006], [2.23, 11.168, 8.236], [9.688, 4.25, 9.585], [10.686, 4.352, 13.371], [4.69, 5.158, 4.586], [5.815, 8.777, 0.894], [7.679, 13.024, 13.222], [2.692, 11.621, 6.262], [10.349, 14.031, 6.526], [14.237, 3.665, 13.264], [8.048, 9.408, 10.124], [7.985, 4.868, 3.996], [5.074, 13.231, 7.607], [5.761, 0.543, 4.46], [8.203, 6.771, 7.079], [2.993, 4.659, 10.791], [9.102, 7.65, 9.993], [11.553, 11.793, 4.324], [10.525, 0.694, 8.367], [5.517, 10.649, 0.159], [8.446, 13.562, 6.1], [4.137, 2.553, 6.471], [10.653, 8.248, 13.156], [1.016, 8.233, 9.474], [7.724, 8.199, 5.677], [0.916, 5.692, 4.525], [8.04, 5.737, 0.819], [9.169, 10.927, 1.883], [1.64, 0.705, 3.621], [0.536, 2.326, 4.204], [1.097, 8.992, 5.96], [2.442, 9.558, 2.225], [0.147, 12.009, 10.599], [14.022, 1.267, 7.614], [9.881, 3.207, 5.948], [13.655, 6.164, 5.803], [3.446, 13.874, 10.709], [7.465, 1.466, 8.973], [13.543, 11.342, 4.594], [2.661, 3.43, 7.66], [1.869, 12.265, 13.584], [1.664, 4.749, 13.829], [4.331, 6.055, 0.993], [6.374, 11.574, 3.615], [13.998, 13.479, 7.575], [10.716, 10.444, 5.584], [6.278, 4.595, 12.35], [3.647, 3.379, 4.677], [1.8, 0.677, 1.578], [11.647, 2.418, 3.031], [7.577, 10.113, 2.862], [7.135, 9.875, 6.687], [9.844, 7.515, 8.084], [11.159, 8.652, 4.651], [5.282, 9.535, 7.437], [13.004, 0.009, 13.776], [14.132, 5.515, 7.709], [4.069, 6.409, 6.075], [5.714, 2.401, 9.469], [13.06, 12.882, 9.332], [12.166, 2.152, 10.719], [2.198, 5.96, 12.342], [12.635, 10.095, 1.549], [1.528, 6.521, 8.378], [3.129, 2.862, 11.618], [13.694, 9.037, 8.669], [7.311, 13.793, 9.698], [13.915, 9.249, 12.572], [8.621, 1.67, 1.737], [3.579, 8.291, 3.34], [12.853, 1.767, 4.605], [5.568, 2.991, 1.589], [6.762, 1.518, 0.819], [4.416, 7.644, 13.988], [2.726, 11.493, 2.889], [13.134, 6.536, 0.724], [3.364, 13.527, 6.499]], "Sb": [[4.831, 12.388, 1.83], [1.24, 13.849, 11.817], [8.603, 10.772, 13.683], [12.076, 8.551, 11.096], [13.493, 9.019, 3.731], [5.725, 8.64, 9.745], [11.515, 3.028, 8.417], [0.296, 12.985, 1.095], [9.174, 13.774, 11.413], [5.605, 2.256, 11.923]], "Se": [[1.566, 1.958, 8.81], [10.147, 4.984, 4.876], [10.999, 13.505, 0.003], [8.671, 1.881, 12.328], [12.871, 6.08, 10.923], [4.964, 10.804, 10.93]]}}, "run_times": ["melt and quench on a learned NEP in LAMMPS, and an anneal on PET-MAD-S 1.6, 6 runs (97 to 103 atoms): 975 to 1,247 s each on 4 vCPUs (AMD EPYC).", "r²SCAN+rVV10 relaxation in VASP, 6 runs (97 to 103 atoms): 723 to 2,744 s each on 16 vCPUs (AMD EPYC, Intel Xeon).", "r²SCAN response to a field in VASP, with no result: 128 s on 16 vCPUs (AMD EPYC).", "r²SCAN+rVV10 elastic constants in VASP, 5 runs (97 to 103 atoms): 777 to 1,824 s each on 16 vCPUs (AMD EPYC, Intel Xeon).", "HSE06 levels in VASP, 3 runs (97 to 103 atoms): 206 to 367 s each on 16 vCPUs (AMD EPYC).", "r²SCAN optical spectrum in VASP, 3 runs (97 to 103 atoms): 597 to 794 s each on 16 vCPUs (AMD EPYC).", "r²SCAN response to a field in VASP, 2 runs (102 to 103 atoms): 2,342 to 4,757 s each on 16 vCPUs (AMD EPYC).", "r²SCAN+rVV10 force constants in VASP, with no result: 479 s on 16 vCPUs (AMD EPYC).", "r²SCAN+rVV10 force constants in VASP (103 atoms): 459 s on 16 vCPUs (Intel Xeon)."]}